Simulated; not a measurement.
{"formula": "Co2RuGa3", "space_group": "P4/mmm", "property": "Bader charges", "method": {"name": "r²SCAN, with Bader's analysis of the density", "program": "our DFT code", "known_error": "In our tests on over 100 crystals, our DFT code's and VASP's mean charges of an element differed by 0.01 e in the median, and by about 0.3 e at most, in perchlorates, where our DFT code's match a calculation with all the electrons."}, "notes": ["Sites are numbered by element in the order of the structure's list, and are given only where an element's atoms differ by 0.05 e or more.", "A Bader charge is not an oxidation state: in a salt it's usually smaller, and in an alloy it also counts how the atoms share the space.", "Our own script averages the atoms' charges, and gives any maximum of the density on a bond between two like atoms of a non-metal or metalloid to those atoms.", "Electrons between the atoms, as in an electride, count as an atom's unless the density has a maximum there.", "The remaining notes are on the crystal's structure and ground state.", "r²SCAN puts the magnetic metals Cr, Fe and Co too low in energy beside many of their compounds, so one that has been made can seem unstable, most of all where that element is among its competing phases.", "r²SCAN can give a metal moments that are too large, or that the real one lacks, and can choose the wrong order."], "caution": "The crystal's structure or ground state is in some doubt; see the notes after the results.", "values": {"mean_charges_e": {"Co": -0.29, "Ru": -0.63, "Ga": 0.4}, "charges_of_unlike_sites_e": {"Ga1": 0.3, "Ga2": 0.45}, "mean_basin_volumes_Å3": {"Co": 12.2, "Ru": 15.8, "Ga": 11.3}}, "structure": {"cell": {"a": 2.935, "c": 8.608}, "sites": [["Co", "2g", 0, 0, 0.3404], ["Ru", "1a", 0, 0, 0], ["Ga", "1d", 0.5, 0.5, 0.5], ["Ga", "2h", 0.5, 0.5, 0.1749]], "relaxed_in": "r²SCAN", "starting_structure": "a calculated one from the Alexandria database"}, "ground_state": {"method": "r²SCAN", "program": "our DFT code", "energy_above_hull_meV_per_atom": 51, "magnetic_order": "antiferromagnetic"}, "notes_on_the_results": {"notes": ["The remaining notes are on the crystal's structure and ground state.", "In its magnetic order, a distortion strains the crystal by up to 1.2%, which is averaged out in the structure that is given."]}, "run_times": {"this_property": ["Our DFT code, r²SCAN single point with Bader charges (12 atoms, 576 k-points, spin-polarised): 72 s on 16 vCPUs (AMD EPYC)."]}}